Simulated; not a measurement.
{"material": "amorphous SiO₂/largely crystalline HfO₂ with an oxide layer of Gd, at 3.6×10¹⁴ cations/cm²", "family": "thinner and thicker dipole layers between amorphous silica and largely crystalline hafnia", "design": {"dopant": "Gd", "codopant": null, "share": 50, "cations": 4}, "added_cations_1e14_per_cm2": {"Gd": 3.63}, "method": "Learned potentials made this structure. NEP89 quenched the two films, and PET-MAD relaxed them, and then, with every mass set to 25 u, melted the middle of the stack at 5000 K, held it at 3200 K for 4.5 ps, cooled it to 1400 K in 9 ps and then to 100 K, and relaxed it. r²SCAN in VASP at 420 eV (PAW, Γ point, dipole correction) then relaxed it for up to 12 steps, towards 0.12 eV/Å. Atoms tagged 0 stayed where the potentials put them, and those tagged 2 moved as one body. A threshold shift is the vacuum step of a blank, which is the same stack with a layer of HfO₂, less this stack's. The learned potential is poor for open 4f shells, so it melted Y in place of Gd, and only the DFT relaxation tells the two apart. There Gd is trivalent, with its 4f electrons held in the core, so their levels are left out of the gap. Our DFT code has no PAW file of Eu, Gd or Yb with 4f in the core, so VASP calculated these cells. The undoped ones are our DFT code's. The blank's layer has as many cations as this one. What HSE06 adds to the blank is taken from a blank with eight. No cell was tested for whether bonds still join the silica to the hafnia.", "check_against_measurements": "At this dose the method failed its check. With La, Al and Y, mean shifts from the blank were 0.165 V off, where predicting no shift gives 0.166, though the three came out in the measured order. From the stack with no layer, which wasn't the check's zero, they were 0.05 V off. The measured values were interpolated or scaled from other doses, and the other elements and quantities are unchecked at this one. Measured with Gd alone, in other stacks: about −0.35 V from a cap of unknown dose, though +0.11 V without the gate's silicon overlayer (Caraveo-Frescas et al., Applied Physics Letters, 2012).", "limits": "There is no silicon channel, gate metal or fixed charge, and the layer was put at the interface by hand. The potentials have no explicit long-range electrostatics. PET-MAD's energies favour large dipoles more than r²SCAN's do, so it probably exaggerates differences between layers. The slab's free faces can set its gap. The melt's height is fixed by an assumed volume for each oxide, which the added thickness mostly repeats.", "note": "This is one small glass. Its step scatters from glass to glass by 0.6 to 1.2 V, depending on the layer, so only the mean of many is a prediction. A state's shares are of its weight inside VASP's PAW spheres, and another division would give other shares.", "zero_of_the_shifts": "The blank only adds HfO₂ to HfO₂, which should shift nothing, yet its vacuum step lies 0.21 ± 0.05 V from that of the stack with no layer, for an unknown cause. So the zero of these shifts is unsure by about that much, and those from the blank were mostly more negative than the measured ones.", "threshold_shift_of_all_cells_V": {"mean": -0.266, "standard_error": 0.08, "cells": 127, "mean_from_the_stack_with_no_layer": -0.051}, "r2SCAN": {"vacuum_step_hafnia_less_silica_eV": -1.551, "slab_gap_eV": 3.797, "highest_filled_state_shares": {"Si": 0.0, "O": 0.85, "Hf": 0.01, "Gd": 0.14}, "lowest_empty_state_shares": {"Si": 0.0, "O": 0.16, "Hf": 0.83, "Gd": 0.0}, "threshold_shift_V": -0.385, "largest_force_left_eV_per_angstrom": 0.312, "dopants": {"Gd": {"effective_coordination_number": 4.59, "oxygen_bond_angstrom": 2.235, "share_of_its_oxygens_on_Si": 0.41, "share_of_its_oxygens_on_Hf": 0.59}}, "Si_O_Si_bridges": 42, "oxygens_on_one_Si": 12, "O_O_bonds": 0}, "structure_from_the_learned_potentials": {"cell_angstrom": [10.5, 10.5, 28.0], "elements": "Si O O O O Si Si O O O Si O Si O O Si Si O Si Si O O O O O O O Si O O Si O O O O O O O Si O Si Si O O Si O Si O O O O Si O O O O Si O O O Si O O Si O O Si O O Si Si Si O Hf Hf O O O O O O O O Hf O Hf O O O O O Hf O Hf O Hf O O O O O Hf Hf O O Hf Hf O O O O O Hf Hf O O O O Hf Hf O O O O Hf Hf O O O O Hf Hf O O Hf Hf O Hf Hf O O O Hf O O Gd Gd O Gd Gd O O O O", "tags": "0000010110110111001010101011001011000011011001010110110111100001101001002212221211111122212121211221211122121112221111221221121112222221122122111111111111", "positions_angstrom": [[2.89, 8.423, 5.879], [7.888, 6.806, 6.227], [8.286, 2.009, 7.206], [9.665, 8.575, 5.731], [4.387, 8.602, 5.304], [7.785, 5.096, 12.53], [6.776, 9.222, 8.761], [4.216, 3.469, 9.903], [0.671, 5.446, 13.206], [8.072, 8.752, 7.897], [2.79, 8.084, 15.903], [0.061, 6.07, 10.632], [1.938, 3.24, 6.946], [7.391, 10.408, 9.715], [7.807, 6.675, 12.939], [9.439, 5.107, 9.913], [1.843, 8.073, 8.42], [3.144, 2.26, 6.467], [4.813, 7.192, 14.01], [1.388, 6.0, 6.421], [6.084, 9.869, 11.897], [4.971, 0.527, 5.714], [1.334, 9.664, 12.283], [1.742, 9.541, 5.522], [10.13, 3.634, 9.818], [8.966, 5.626, 8.416], [8.212, 5.013, 10.944], [10.068, 5.251, 14.4], [0.643, 9.047, 7.879], [0.4, 2.81, 6.642], [0.157, 2.115, 10.062], [2.182, 4.626, 6.183], [3.704, 9.269, 11.391], [4.465, 1.671, 13.209], [7.006, 9.18, 5.469], [5.868, 2.868, 6.158], [1.496, 6.551, 7.952], [10.315, 5.756, 6.123], [2.204, 8.576, 11.499], [5.918, 8.286, 9.883], [8.16, 8.385, 6.302], [6.917, 0.566, 11.151], [6.05, 1.858, 10.624], [10.125, 0.452, 6.251], [8.85, 5.644, 6.792], [1.842, 2.159, 10.527], [0.329, 9.528, 6.341], [1.869, 8.371, 9.946], [4.987, 1.571, 8.218], [10.008, 1.318, 11.211], [2.156, 7.077, 12.046], [9.874, 1.693, 7.223], [8.896, 4.431, 13.602], [7.763, 1.115, 12.398], [2.157, 7.042, 5.444], [5.092, 7.364, 12.38], [5.242, 8.609, 11.353], [2.207, 4.677, 11.052], [5.988, 7.989, 14.777], [5.635, 9.435, 7.634], [4.702, 1.822, 6.625], [6.578, 3.609, 8.52], [3.113, 8.473, 7.496], [1.233, 5.795, 11.737], [3.396, 7.905, 14.391], [1.97, 3.516, 8.531], [2.615, 3.537, 10.001], [10.328, 1.296, 8.708], [8.047, 4.34, 6.328], [5.506, 2.653, 9.336], [7.188, 3.207, 7.05], [5.518, 9.542, 6.02], [3.549, 2.102, 20.869], [0.048, 0.632, 22.262], [2.996, 6.338, 18.699], [7.044, 2.102, 20.873], [5.293, 4.59, 22.638], [5.299, 7.031, 22.689], [4.667, 0.998, 18.129], [5.3, 9.839, 22.635], [3.341, 9.459, 16.558], [6.962, 1.317, 15.63], [8.789, 8.395, 19.124], [3.524, 9.808, 18.46], [5.218, 8.699, 19.01], [10.433, 4.275, 18.449], [0.045, 4.63, 20.681], [0.043, 7.353, 20.876], [0.054, 9.881, 20.677], [7.536, 0.497, 17.985], [1.801, 9.836, 22.632], [4.972, 5.026, 16.509], [3.546, 4.631, 20.683], [3.268, 2.542, 17.938], [0.046, 2.105, 20.875], [6.25, 2.129, 17.393], [3.522, 6.91, 16.854], [3.546, 7.351, 20.879], [8.794, 4.59, 22.637], [1.232, 1.744, 13.603], [7.051, 7.349, 20.87], [0.731, 2.43, 15.406], [7.238, 4.904, 18.614], [1.122, 5.965, 18.344], [1.8, 1.778, 22.685], [3.549, 0.632, 22.26], [7.916, 7.741, 14.592], [8.792, 7.034, 22.696], [9.01, 5.731, 18.071], [9.634, 1.313, 15.02], [8.723, 3.36, 19.126], [3.552, 9.876, 20.678], [7.047, 5.883, 22.265], [8.795, 3.22, 21.164], [5.625, 3.314, 19.003], [4.728, 2.982, 16.344], [1.212, 7.971, 15.979], [10.358, 2.397, 17.446], [7.045, 0.634, 22.264], [8.796, 8.47, 21.161], [2.07, 0.733, 18.724], [1.794, 4.586, 22.637], [8.8, 9.842, 22.629], [5.755, 6.096, 18.079], [8.504, 0.086, 16.067], [1.796, 8.467, 21.161], [8.712, 9.49, 14.299], [10.103, 10.118, 17.39], [2.15, 8.301, 19.003], [5.294, 1.783, 22.691], [5.296, 3.222, 21.163], [5.299, 8.468, 21.162], [1.79, 7.028, 22.691], [7.047, 9.879, 20.68], [0.042, 5.882, 22.267], [7.123, 9.134, 18.482], [1.654, 3.271, 19.102], [1.797, 3.22, 21.161], [3.544, 5.881, 22.268], [2.326, 2.01, 16.367], [8.794, 1.782, 22.69], [7.048, 4.627, 20.682], [0.164, 0.897, 18.73], [6.916, 4.064, 16.814], [7.906, 8.594, 16.646], [10.199, 7.618, 17.439], [9.966, 0.382, 13.033], [3.411, 4.59, 17.749], [6.323, 2.345, 13.699], [2.792, 0.993, 12.361], [6.48, 4.245, 12.768], [0.272, 4.36, 15.562], [9.449, 6.537, 15.205], [4.83, 5.689, 14.637]]}, "structure_after_r2SCAN": {"cell_angstrom": [10.5, 10.5, 28.0], "elements": "Si O O O O Si Si O O O Si O Si O O Si Si O Si Si O O O O O O O Si O O Si O O O O O O O Si O Si Si O O Si O Si O O O O Si O O O O Si O O O Si O O Si O O Si O O Si Si Si O Hf Hf O O O O O O O O Hf O Hf O O O O O Hf O Hf O Hf O O O O O Hf Hf O O Hf Hf O O O O O Hf Hf O O O O Hf Hf O O O O Hf Hf O O O O Hf Hf O O Hf Hf O Hf Hf O O O Hf O O Gd Gd O Gd Gd O O O O", "tags": "0000010110110111001010101011001011000011011001010110110111100001101001002212221211111122212121211221211122121112221111221221121112222221122122111111111111", "positions_angstrom": [[2.89, 8.423, 5.879], [7.888, 6.806, 6.227], [8.286, 2.009, 7.206], [9.665, 8.575, 5.731], [4.387, 8.602, 5.304], [7.907, 5.081, 12.507], [6.776, 9.222, 8.761], [4.217, 3.445, 9.908], [0.764, 5.369, 13.24], [8.072, 8.752, 7.897], [2.967, 7.881, 15.747], [0.071, 6.049, 10.67], [1.938, 3.24, 6.946], [7.361, 10.409, 9.723], [8.077, 6.668, 12.854], [9.471, 5.1, 9.89], [1.843, 8.073, 8.42], [3.144, 2.26, 6.467], [4.89, 6.783, 13.893], [1.388, 6.0, 6.421], [6.167, 9.742, 11.913], [4.971, 0.527, 5.714], [1.437, 9.621, 12.245], [1.742, 9.541, 5.522], [10.191, 3.658, 9.731], [8.966, 5.626, 8.416], [8.255, 4.918, 10.915], [10.15, 5.173, 14.42], [0.643, 9.047, 7.879], [0.4, 2.81, 6.642], [0.151, 2.138, 10.046], [2.182, 4.626, 6.183], [3.817, 9.113, 11.392], [4.591, 1.567, 13.206], [7.006, 9.18, 5.469], [5.868, 2.868, 6.158], [1.496, 6.551, 7.952], [10.315, 5.756, 6.123], [2.293, 8.506, 11.488], [5.991, 8.211, 9.852], [8.16, 8.385, 6.302], [6.892, 0.53, 11.186], [5.992, 1.802, 10.636], [10.125, 0.452, 6.251], [8.85, 5.644, 6.792], [1.832, 2.131, 10.487], [0.329, 9.528, 6.341], [1.912, 8.359, 9.942], [4.987, 1.571, 8.218], [9.922, 1.441, 11.209], [2.193, 7.015, 12.028], [9.874, 1.693, 7.223], [8.985, 4.364, 13.596], [7.743, 1.095, 12.417], [2.157, 7.042, 5.444], [5.271, 7.174, 12.322], [5.354, 8.47, 11.348], [2.22, 4.631, 11.057], [6.133, 7.209, 14.87], [5.635, 9.435, 7.634], [4.702, 1.822, 6.625], [6.578, 3.609, 8.52], [3.113, 8.473, 7.496], [1.257, 5.741, 11.751], [3.609, 7.738, 14.254], [1.97, 3.516, 8.531], [2.616, 3.512, 9.99], [10.328, 1.296, 8.708], [8.047, 4.34, 6.328], [5.517, 2.64, 9.343], [7.188, 3.207, 7.05], [5.518, 9.542, 6.02], [3.68, 1.914, 20.681], [0.179, 0.444, 22.074], [3.28, 6.109, 18.56], [7.175, 1.913, 20.685], [5.425, 4.401, 22.451], [5.43, 6.842, 22.502], [4.855, 0.79, 17.938], [5.431, 9.65, 22.447], [3.515, 9.261, 16.4], [7.212, 1.271, 15.57], [8.879, 8.254, 18.964], [3.688, 9.621, 18.287], [5.36, 8.522, 18.85], [10.551, 4.133, 18.214], [0.176, 4.441, 20.494], [0.174, 7.165, 20.688], [0.185, 9.692, 20.49], [7.729, 0.432, 17.909], [1.932, 9.648, 22.445], [5.029, 4.848, 16.338], [3.677, 4.442, 20.495], [3.421, 2.337, 17.778], [0.178, 1.916, 20.688], [6.428, 1.988, 17.307], [3.687, 6.699, 16.694], [3.678, 7.162, 20.691], [8.926, 4.401, 22.449], [1.342, 1.75, 13.453], [7.182, 7.161, 20.682], [0.874, 2.344, 15.272], [7.34, 4.81, 18.466], [1.352, 5.723, 18.261], [1.932, 1.589, 22.497], [3.68, 0.443, 22.072], [8.043, 7.619, 14.581], [8.924, 6.845, 22.508], [9.144, 5.615, 17.977], [9.88, 1.124, 14.942], [8.819, 3.234, 18.935], [3.684, 9.687, 20.49], [7.178, 5.695, 22.078], [8.926, 3.031, 20.976], [5.734, 3.127, 18.866], [4.9, 2.796, 16.204], [1.39, 7.765, 15.834], [10.457, 2.241, 17.268], [7.177, 0.446, 22.076], [8.927, 8.281, 20.973], [2.268, 0.53, 18.558], [1.925, 4.397, 22.45], [8.932, 9.654, 22.441], [5.648, 5.823, 18.132], [8.683, -0.018, 15.997], [1.927, 8.278, 20.973], [8.73, 9.41, 14.219], [10.265, 9.987, 17.329], [2.298, 8.088, 18.811], [5.426, 1.594, 22.504], [5.427, 3.033, 20.976], [5.431, 8.279, 20.974], [1.922, 6.84, 22.503], [7.178, 9.691, 20.493], [0.173, 5.693, 22.079], [7.248, 9.085, 18.371], [1.725, 2.982, 18.915], [1.928, 3.031, 20.974], [3.675, 5.693, 22.081], [2.451, 1.845, 16.215], [8.926, 1.594, 22.503], [7.179, 4.439, 20.494], [0.377, 0.827, 18.59], [6.99, 4.018, 16.675], [7.893, 8.58, 16.526], [10.532, 7.492, 17.501], [10.03, 0.282, 12.921], [3.501, 4.357, 17.571], [6.374, 2.408, 13.77], [2.93, 0.955, 12.262], [6.546, 4.341, 12.8], [0.329, 4.264, 15.6], [9.543, 6.462, 15.215], [4.567, 5.269, 14.424]]}, "run_times": ["melt and quench of 2 cells with the learned potential PET-MAD, 64 runs (154 atoms): 1,945 to 4,539 s each on 4 vCPUs (AMD EPYC, Intel Xeon).", "r²SCAN relaxation in VASP, 128 runs (154 atoms): 628 to 22,147 s each on 16 vCPUs (AMD EPYC, Intel Xeon).", "HSE06 single point in VASP, 4 runs (154 atoms): 990 to 1,889 s each on 16 vCPUs (AMD EPYC)."]}